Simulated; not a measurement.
{"formula": "Ca3Al2N4", "space_group": "C2/c", "property": "point defect", "of": {"defect": "Mg on Al's site"}, "method": {"name": "r²SCAN supercell at one k-point, searched from several starting structures in PBEsol, corrected for its size, and set against HSE06's band edges", "program": "VASP 6.6.1, with our DFT code for the band edges and the permittivity, and pydefect 0.10.1 for the correction", "known_error": "Twenty-four acceptors' levels were 0.26 eV from measured ones on average, and mostly too deep, and localised holes were up to 0.8 eV too deep; formation energies were 0.5 eV off for Schottky and Frenkel pairs, nearly all in halides, and a like calculation of neutral oxygen vacancies was 0.8 eV off."}, "notes": ["Charges from +1 to −1 were calculated, in a supercell of 72 atoms whose images lie 9.9 Å apart. There, at one mean-value k-point, away from Γ, VASP relaxed six defect structures with PBEsol, and then, with r²SCAN, the best at each charge that the defect held. A relaxation stops, often at its first step in the second functional, once it is predicted to gain under 4 meV more in the first or 8 meV in the second, and that gain is counted. One that runs out of steps may have up to 50 meV left. The size correction (after Kumagai and Oba) uses a static permittivity of 15 to 20 by axis.", "The remaining notes are on the crystal's structure and ground state.", "The gap in r²SCAN is typically 20 to 30% too narrow, by our tests."], "caution": "Some of these results are doubtful; see the notes after them.", "values": {"host_band_gap_eV": 3.75, "stable_charges": [0, -1], "further_charges_may_be_stable": true, "transition_levels": [{"charges": "0/-1", "above_valence_band_eV": 0.75, "below_conduction_band_eV": 3.0, "kind": "hole localised at the defect"}], "formation_energy_with_fermi_level_at_valence_band_top_eV": {"0": 1.48, "-1": 2.23}, "formation_energy_with_fermi_level_in_mid_gap_eV": 0.36, "growth_for_these_energies": {"favours_the_defect": "most", "chemical_potentials_from_elements_at_0_K_eV": {"Mg": -0.94, "Al": -2.52}, "in_equilibrium_with": ["N₂ gas at 1000 K and 1 bar", "solid Ca₃AlN₃ from the Materials Project", "solid CaMg₂N₂ from the Materials Project"]}, "unpaired_electrons": {"0": 1, "-1": 0}, "capture_of_a_carrier": {"charge_before": 0, "captures": "electron", "zero_phonon_line_eV": 3.0, "relaxation_energy_eV": 0.6, "mean_phonon_energy_meV": 62, "huang_rhys_factor": 9.6, "classical_barrier_to_nonradiative_capture_eV": 2.42, "emission_peak_if_radiative_eV": 2.4, "emission_width_at_300_K_eV": 0.5}}, "structure": {"cell": {"a": 10.553, "b": 8.23, "c": 5.495, "beta": 92.14}, "sites": [["Ca", "4e", 0, 0.1014, 0.25], ["Ca", "8f", 0.1157, 0.362, 0.546], ["Al", "8f", 0.2047, 0.1187, 0.912], ["N", "8f", 0.1221, 0.319, 0.0194], ["N", "8f", 0.1632, 0.0734, 0.5817]], "relaxed_in": "r²SCAN", "starting_structure": "a measured one from the Crystallography Open Database"}, "ground_state": {"method": "r²SCAN", "program": "our DFT code", "energy_above_hull_meV_per_atom": 0, "magnetic_order": "none"}, "notes_on_the_results": {"notes": ["Aligned by the mean electrostatic potential, HSE06's valence-band top lies 0.57 eV below r²SCAN's, and its conduction-band bottom 0.23 eV above r²SCAN's, whose gap is 2.95 eV with the supercell's settings. Unless it is said below, a deep level stays put while those edges move, so its depth changes by that edge's shift.", "At the level (0/−1) the hole is localised on a pair of N that were 2.95 Å apart. Its energy is taken from the orbital that it empties, in the distorted cell with that orbital filled, since r²SCAN would spread it out, and moves with the valence-band top from r²SCAN to HSE06. It isn't known whether the defect can turn positive, since no starting structure put a second hole into the first one's distortion.", "At a charge of −1, it has 4 N at 2.03 to 2.13 Å, where Al had 4 N at 1.89 to 1.97 Å. At a charge of 0 the defect has the localised hole. It is shared by two N, which close from 2.95 to 2.80 Å and hold 38% and 27% of its orbital.", "At a charge of 0 the defect can capture an electron from the conduction-band bottom, which frees 3.00 eV. The atoms then move, by 1.3 amu^½ Å in mass-weighted distance, and give 0.60 eV to phonons, so the emission peaks at 2.40 eV. Of that relaxation, 0.26 eV is the correction for the cell's size, mostly for the ions' polarisation beyond it. The motion and its forces are only those within the cell. By the forces that set off that motion, the phonons' mean energy is 62 meV, and so the Huang–Rhys factor is 9.6. That makes the band 0.45 eV wide at half its height in the cold, and 0.50 eV at 300 K. The two states' parabolas cross 2.4 eV up, which is the classical barrier to capture without light. Any error in HSE06's gap passes into these energies. Stiff modes rule the phonons' mean energy, so the Huang–Rhys factor is a lower bound. In our tests in GaN, this method's emission peaks were 0.15 to 0.9 eV too low.", "N₂ is taken as no richer than at 1000 K and 1 bar, and all else is at 0 K. With the Fermi level less than 1.52 eV below the conduction-band bottom its energy is below zero, so it would form until it had pushed the Fermi level back.", "Only the nearest neighbours are listed, so longer bonds may be left out. HSE06 often makes so wide a gap too narrow, by a few tenths of an eV or, in the widest, by over 2 eV, so levels may lie further from one edge or both than is given, and one just inside the true gap may be missed. The edges' error also passes into the formation energies of charged states, and of those with a shallow or localised carrier.", "Another form of this crystal is 5 meV per atom lower, so this one may be unstable to a distortion that this supercell can't hold."]}, "run_times": {"this_property": ["Our DFT code, r²SCAN single point (18 atoms, 48 k-points): 7 s on 4 vCPUs (AMD EPYC).", "Our DFT code, HSE06 single point with band energies (18 atoms, 50 k-points, bands at 2 k-points): 86 s on 16 vCPUs (AMD EPYC).", "Our DFT code, r²SCAN single point with band energies (18 atoms, 90 k-points, bands at 4 k-points): 13 s on 4 vCPUs (AMD EPYC).", "Our DFT code, r²SCAN DFPT Γ-point phonons, permittivity and Born charges with their ground state (18 atoms, 72 k-points, further k-points of its own for the field's response): 33 s on 16 vCPUs (AMD EPYC).", "pydefect, finite-size charge corrections, 11 runs: 2 to 3 s each on 4 vCPUs, summing to 23 s.", "Its runs, timed or not, include those on the perfect crystal, and any on an element, but not those behind its hull of competing phases."]}}